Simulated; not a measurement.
{"material": "amorphous La₅₉Hf₃₁Zr₅Te₅ oxide", "nominal_atomic_percent": {"Hf": 11.46, "La": 21.81, "O": 63.03, "Te": 1.85, "Zr": 1.85}, "how_its_cells_were_made": "The learned potential PET-MAD-S 1.6 cooled 6 melts of about 100 atoms (starting temperature 4400 to 4500 K) at 97 to 290 K/ps, with its pressure corrected to DFT's, to 45% of their starting temperature, and then to 300 K in a few ps. VASP, in r²SCAN+rVV10 without spin, then relaxed each glass's atoms and volume at 0 K. Springs kept the hot anions from pairing. So fast a quench leaves more disorder than a real glass has, and the composition may really crystallise or unmix.", "cell": "Number 6 of 6. One cell's values scatter about the glass's.", "atoms_in_the_cell": {"Hf": 11, "La": 22, "O": 63, "Te": 2, "Zr": 2}, "structure": {"method": "A learned potential's quench, last relaxed in r²SCAN+rVV10 by our DFT code.", "cubic_cell_side_angstrom": 11.548, "positions_angstrom": {"Hf": [[8.81, 3.63, 6.4], [9.31, 2.26, 3.28], [8.65, 8.73, 1.77], [11.17, 8.18, 4.77], [11.07, 3.86, 0.92], [7.6, 1.26, 7.86], [5.02, 11.15, 7.26], [1.85, 2.15, 10.9], [9.2, 5.45, 3.1], [6.89, 11.47, 1.73], [3.1, 6.92, 3.36]], "La": [[2.81, 2.01, 7.53], [5.7, 5.12, 5.62], [0.51, 8.23, 1.41], [0.34, 4.66, 5.0], [2.99, 3.2, 2.41], [5.63, 1.4, 4.65], [8.32, 9.87, 10.05], [8.8, 6.4, 11.01], [0.82, 0.47, 4.59], [5.85, 8.72, 4.64], [5.09, 0.73, 10.41], [2.76, 5.93, 10.95], [11.02, 0.57, 8.59], [8.75, 6.87, 6.99], [5.68, 4.19, 9.39], [10.89, 0.17, 0.92], [11.3, 4.35, 8.9], [8.83, 10.91, 5.21], [5.37, 7.67, 8.37], [6.1, 4.73, 1.77], [2.59, 9.11, 6.01], [5.24, 8.29, 0.91]], "O": [[6.56, 10.92, 5.64], [2.15, 5.1, 3.35], [2.04, 4.09, 6.5], [1.11, 4.17, 11.2], [0.75, 0.51, 10.7], [7.7, 1.96, 5.93], [1.25, 7.81, 3.58], [0.85, 1.03, 6.74], [5.11, 0.2, 2.68], [8.65, 10.66, 0.98], [6.9, 2.22, 9.56], [5.15, 6.71, 2.9], [3.7, 8.95, 3.89], [8.09, 3.82, 2.59], [0.91, 7.04, 6.14], [10.72, 9.66, 9.34], [3.66, 6.63, 5.37], [5.04, 3.55, 3.71], [0.38, 9.95, 5.42], [6.54, 7.15, 6.25], [10.72, 3.9, 2.97], [7.39, 8.25, 0.12], [4.82, 9.24, 6.74], [6.89, 1.61, 0.62], [9.38, 8.69, 5.73], [5.76, 10.52, 0.26], [7.03, 9.55, 2.76], [4.07, 4.24, 0.74], [9.98, 8.41, 0.26], [3.02, 7.84, 7.97], [2.75, 0.92, 3.29], [9.88, 3.97, 10.8], [10.25, 8.87, 3.02], [10.36, 6.34, 4.44], [10.29, 4.92, 6.89], [3.72, 11.43, 8.73], [4.93, 6.76, 10.6], [0.9, 2.29, 1.27], [5.5, 1.66, 7.25], [3.63, 2.63, 9.84], [1.12, 7.91, 10.66], [10.4, 0.55, 3.36], [6.57, 11.11, 8.73], [3.27, 1.02, 0.6], [9.71, 2.22, 1.19], [1.58, 5.74, 8.89], [1.27, 10.63, 1.95], [3.61, 0.18, 5.91], [9.28, 2.53, 8.11], [7.71, 0.94, 3.36], [10.44, 6.8, 9.19], [4.48, 5.41, 7.76], [10.15, 2.72, 5.09], [2.87, 7.37, 1.32], [9.0, 11.39, 7.44], [7.76, 7.78, 8.95], [8.03, 6.73, 2.15], [1.01, 2.45, 9.06], [10.46, 5.79, 1.29], [8.11, 5.01, 4.95], [9.23, 0.77, 10.33], [7.24, 4.54, 7.51], [7.23, 4.46, 11.16]], "Te": [[0.26, 8.13, 9.02], [3.21, 11.17, 1.97]], "Zr": [[2.56, 6.03, 7.14], [8.35, 2.47, 11.03]]}}, "density": {"method": "The volume that VASP's r²SCAN+rVV10 gave after the learned potential's quench.", "known_error": "It was 4% from the measured density (root mean square) in 45 oxide glasses and dense films.", "g_per_cm3": 6.97}, "thermal_conductivity": {"method": "Calculated by the harmonic theory of Allen and Feldman, in r²SCAN+rVV10 without spin, by our plane-wave PAW DFT code. That relaxed the cell's atoms again at its volume, to 0.003 eV/Å, and found its force constants by perturbation theory, at 500 eV and Γ. They were interpolated to 4×4×4 wavevectors, with the long-ranged forces of the Born charges. A mode's diffusivity sums its couplings to the others by the heat flux, and we gave that sum's delta function a Gaussian's standard deviation of 0.9 meV, which is four spacings of the lower half of the modes. The modes have Bose–Einstein statistics, and the structure is frozen at every temperature. Anharmonicity, the long free paths of sound waves, any electrons' heat and a film's interfaces are left out.", "known_error": "It usually reads low, and it failed its check on films. For about 55 bulk oxide glasses at room temperature, it gave a median 0.8 of the measured value, and 0.65 to 1.1 for eight in ten. About a quarter of those were measured as diffusivities, which we multiplied by our own heat capacities. For 19 oxide and nitride films the median was 0.8 too, but that range was 0.5 to 1.6, and it predicted the changes between one laboratory's films no better than assuming none. In–Zn and In–Ga–Zn oxides read 0.45 to 0.75, and no oxide of Hf or Zr could be checked. Other temperatures are nearly unchecked, and the cold values can be much lower still, as Si₃N₄'s was at 100 K.", "cautions": ["Some of these results are doubtful; see the notes after them."], "at_300_k_w_per_m_k": 0.71, "along_x_y_and_z_at_300_k_w_per_m_k": [0.767, 0.664, 0.701], "by_temperature_w_per_m_k": {"100 K": 0.411, "150 K": 0.535, "200 K": 0.618, "250 K": 0.673, "300 K": 0.71, "400 K": 0.754, "500 K": 0.777, "600 K": 0.791}, "notes_on_the_results": {"cautions": ["In this cell, some interpolated modes away from Γ are imaginary, and are left out."]}}, "dielectric_response": {"method": "Perturbation theory in r²SCAN+rVV10 by our DFT code, on a shifted 2×2×2 mesh, with the ions' part from the harmonic modes at Γ. One soft mode can dominate that part in a cell.", "known_error": "These weren't themselves checked against measurements. In 356 oxide cells both constants were a median 2% above those of a method in VASP, whose static constant erred by about 25% against measured oxides. That one was 1.6 to 1.8 times too high for five of nine films with much La or Zr, and only 0.4 to 0.6 of the four highest measured constants, those of Nb₂O₅, SrTa₂O₆, LaLuO₃ and a bismuth borate.", "electronic_dielectric_constant": 4.28, "static_dielectric_constant": 27.8, "mean_born_charges_e": {"Hf": 4.81, "La": 4.16, "O": -2.58, "Te": 4.04, "Zr": 5.14}}, "notes_on_the_results": {"remarks": ["1 of the 6 melts showed Bragg peaks at first, and ended amorphous only when cooled again, faster."]}, "run_times": ["r²SCAN+rVV10 relaxation, perturbation theory with a field and Allen–Feldman sums in our DFT code (100 atoms): 847 s on 16 vCPUs (AMD EPYC)."]}